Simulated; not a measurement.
{"title": "Selective deposition: H₂ [hydrogen] on what Ru(acac)₂(CO)₂ [bis(acetylacetonato)dicarbonylruthenium] leaves on Cu₂O(100) with 5.6 bridging OH per nm² (a model of copper's native oxide)", "notation": "A star marks what is bound to the surface. acac is acetylacetonato and CO is carbonyl. Where an atom is called the face's, it may be the fragment's.", "series": [{"series": "Selective deposition: H₂ [hydrogen] on what Ru(acac)₂(CO)₂ [bis(acetylacetonato)dicarbonylruthenium] leaves on each surface", "what_changes": "the surface"}, {"series": "Selective deposition: H₂ [hydrogen] on what each precursor leaves on Cu₂O(100) with 5.6 bridging OH per nm² (a model of copper's native oxide)", "what_changes": "the precursor"}, {"series": "Selective deposition: each co-reactant on what Ru(acac)₂(CO)₂ [bis(acetylacetonato)dicarbonylruthenium] leaves on Cu₂O(100) with 5.6 bridging OH per nm² (a model of copper's native oxide)", "what_changes": "the co-reactant"}], "method": {"slab": "The slab was cut from the bulk crystal, with 4 planes of Cu, and an H on each outer O of both sides, so that every Cu is Cu(I) with two bonds. The whole slab was relaxed, and its lower half then held. Three anneals of 1.5 ps from 550 K in r²SCAN+rVV10 found no lower form. It carries the product of the fastest first reaction that was found, O–H* + Ru(acac)₂(CO)₂ → O–Ru(acac)(CO)₂* + Hacac. For this record DFT relaxed all but the 56 held atoms of the slab's 138 (Cu₆₄RuC₇H₂₂O₄₄), in a periodic cell of 11.96 by 11.96 Å at 90° (1.43 nm²) that is 27.5 Å high.", "dft": "Plane-wave PAW DFT, with a cutoff of 540 eV (around which the plane waves fade out), the Γ point alone, Gaussian smearing of 0.01 eV and a dipole correction. Each gas is one molecule in a box, at the same cutoff. Structures were converged on r²SCAN+rVV10's own forces, to 0.03 eV/Å unless a doubt says otherwise, by our optimiser, in which a learned potential only chooses the next point. Each energy is then a single point with a search for lower electronic states, magnetic ones included. The values in HSE06-D3(BJ), optB88-vdW and rev-vdW-DF2 are such single points on r²SCAN+rVV10's structures, and not those methods' own minima or saddles. ωB97M-V was run only where r²SCAN+rVV10 gives the slab a gap of over 1.2 eV in all the states concerned.", "search_for_poses": "The bound state is the lowest unreacted one that the searches for reactions met, so only places near the reacting sites were tried.", "search_for_reactions": "The sorts of reaction were chosen by rule, from the molecule's groups and the face's sites. Each was searched with the potential PET-MAD (PET-MAD-S 1.6, learned from r²SCAN without spin), with D3(BJ) added, from many docked starts at a few sites of each kind, by climbing from half-made bonds and by driving them. A second search with a learned potential proposed further paths. DFT followed the likeliest paths of the likeliest sorts, going by their tops and by how firmly their products are held. A product is its own path's, and a lower one may lie at another site. No barrier was searched for between the gas, the bound state and a path's own start. A lower path, or another reaction altogether, may exist.", "warnings": "The optimiser's points go through the program's interface for dynamics, which can warn of a trajectory's energy whenever the search jumps to an unrelated structure. A real change of electronic state at a given structure shows against its single point, and is then listed as a doubt.", "states": "All of these are r²SCAN+rVV10's, unless a key names another method. An atom's number is its place in the cell, and a bonded neighbour is any atom within about 1.3 times the sum of the covalent radii, which at a saddle can be a mere contact. Energies count from the surface before the step, with any arriving gas far away. An imaginary wavenumber is from DFT's curvature along a direction that the optimiser's model gave, so its size is a lower limit. A slab's gap and edges are those of the whole thin slab at its k-points, surface states and underside included, so they aren't the material's own. Where a molecule has no bound empty level, its LUMO is a state of its box. The dipole is the whole cell's, and is positive where its positive end is on top. Lists of vibrations hold the other atoms still, and so can give a smaller imaginary one. Positions are those of the molecule and the atoms that hold it, with the vacuum along +z."}, "known_errors": ["This method's transition states missed our check against measurements: r²SCAN+rVV10 put 18 of 19, mostly of small molecules on silicon and metals, lower against the gas than experiments do, and was off by 0.38 eV on average (76% of their mean size, or 3.7 decades in a rate at 250 °C), and rev-vdW-DF2 by 0.30 eV (59%). A second check judged r²SCAN+rVV10's mean errors by pass marks that we fixed beforehand. Its measurements are mostly of small molecules, and its desorptions mostly of weakly bound ones, near 200 K. The 55 free-energy barriers to desorption from metals were 22% off, mostly too high, which passes, but is no better than guessing one value for all (rev-vdW-DF2 was 30% off, mostly too low, and misses). Without Au and Ag r²SCAN+rVV10's error is 32%, which would miss. The 31 on bare oxides and graphite were 18% off, which passes (rev-vdW-DF2 was 29% off, and misses). The 20 prefactors of desorption were 1.5 decades off, mostly too high, which only just passes, but is no better than guessing one value for all. The 16 free-energy barriers to a first reaction on metals were 26% off, mostly too low, which misses (rev-vdW-DF2 was 26% off, mostly too low, and misses). The 14 free-energy barriers to a layer's decomposition on metals were 51% off, mostly too high, which misses, and is no better than guessing one value for all (rev-vdW-DF2 was 50% off, and misses). The worst was four times too high, in a perfect layer that left its fragments no free site, and 3 more layers gave no value. The 10 chances that a precursor reacts at a collision were 4.2 decades off, too high in 8, which misses, and is no better than guessing one value for all (rev-vdW-DF2 was 4.0 decades off, too high in 8, and misses). About half of those references are our estimates from the dose that saturates a face, whereas the calculation is for its best site. The 12 chances that H₂ or CH₄ reacts at a collision with a metal were 1.6 decades off, too high in 12, which passes (rev-vdW-DF2 was 1.0 decades off, too high in 10, and passes). The 43 full layers' densities were 27% off, which misses. On metals the outcome was right for 42 of 43 molecules that react on heating, and 18 of 27 that leave whole, which misses. Another 5 of its slowest cases hadn't ended. No rate was checked for a precursor of Mo, Ru or Hf, on a native oxide, or for any precursor on a layer.", "In r²SCAN+rVV10, 39 bound states moved by 0.02 eV on average (1% of the binding), and by 0.2 eV at most. The tops of 34 fastest reactions moved by 0.11 eV (11% of the barrier): four were lower by 0.1 to 0.5 eV, and three were higher, the worst by 0.8 and 1.2 eV. Once a slower reaction's top fell by 0.5 eV, which made it the fastest. Both searches share their potentials and their rules for sites, so they can miss the same path.", "Outside the rates, energies are electronic ones, extrapolated to no smearing, with no zero-point, thermal or entropy terms and no spin–orbit coupling. They hold for this slab and coverage, and the slab's size wasn't varied for this case.", "The face is one ideal slab, without steps, defects or impurities other than any that its description names, and it carries one such molecule in each cell.", "These are calculated steps on ideal slabs, and no forecast of whether or where a film grows, even where the methods agree. A rule that we built on such steps called 22 of 50 published cases of selective deposition rightly (44%), where always saying “no selectivity” gets 25."], "doubts": ["A real native oxide is disordered, can have Cu(II) at its top, and has the metal beneath it. This slab has none of those, and no Cu that lacks a bond.", "The fragment is taken as given. By r²SCAN+rVV10 at 250 °C and 10 Pa it forms at 10^-5.0 s⁻¹ for each site. That first reaction has doubts of its own.", "Some of these results are doubtful; see the notes after them."], "binding": {"reference": "The binding counts from another form of the surface, 0.06 eV below the prepared one in r²SCAN+rVV10, which was met in this search, so that the surface's own rearrangement isn't taken for binding. “The surface alone” below is that form, whose levels and dipole can differ from the prepared one's.", "value": {"quantity": "adsorption energy, which is negative where it binds. With its sign turned it's the barrier to desorption, if none lies in the way of adsorption", "eV": {"r²SCAN+rVV10": -0.43, "HSE06-D3(BJ)": -0.96, "optB88-vdW": -0.52, "rev-vdW-DF2": -0.53}, "agreement": "The slab's 4 methods with dispersion agree on the sign, and span 0.53 eV, or 123% of r²SCAN+rVV10's value."}, "held_by": "2 bonds between its H and the face's Ru", "shortest_distances_Å": {"its H to the face's Ru": 1.74}, "its_most_stretched_bond": "H–H, by 14%", "states": {"the surface alone": {"bonded_neighbours_Å": {"Ru120": "C137 1.84, C135 1.87, O102 2.05, O127 2.05, O123 2.11, Cu91 2.83"}, "bader_charges_e": {"Ru120": 1.19}, "gap_eV": {"r²SCAN+rVV10": 0.53, "HSE06-D3(BJ)": 1.39}, "band_edges_from_the_vacuum_eV": {"r²SCAN+rVV10": {"highest_filled": -4.1, "lowest_empty": -3.57}, "HSE06-D3(BJ)": {"highest_filled": -4.7, "lowest_empty": -3.3}}, "dipole_e_Å": 0.03}, "the free molecule": {"bonded_neighbours_Å": {"H139": "H140 0.74", "H140": "H139 0.74"}, "bader_charges_e": {"H139": 0.0, "H140": 0.0}, "homo_lumo_gap_eV": {"r²SCAN+rVV10": 10.91, "HSE06-D3(BJ)": 11.49}}, "the bound molecule": {"bonded_neighbours_Å": {"Ru120": "H140 1.74, H139 1.78, C137 1.87, C135 1.89, O102 2.04, O127 2.05, O123 2.06", "H139": "H140 0.85, Ru120 1.78", "H140": "H139 0.85, Ru120 1.74"}, "bader_charges_e": {"Ru120": 1.33, "H139": 0.03, "H140": 0.01, "sum over the atoms from the gas": 0.04}, "gap_eV": {"r²SCAN+rVV10": 1.14, "HSE06-D3(BJ)": 2.38}, "dipole_e_Å": 0.23}}, "vibrations": {"method": "r²SCAN+rVV10, harmonic, with imaginary wavenumbers written as negative", "moving_atoms": "H2", "zero_point_energy_less_the_reactants_eV": 0.17, "wavenumbers_per_cm": [2990, 1632, 1031, 601, 571, 327]}, "positions_Å": "O102 -0.10 9.01 14.97; Ru120 0.65 9.42 16.83; O123 0.97 7.38 16.95; O127 -1.32 9.21 17.33; C135 1.19 9.63 18.62; C137 0.42 11.27 16.71; H139 2.13 9.62 15.86; H140 2.39 9.42 16.64"}, "reactions": [{"sort": "transfer of its hydrogen to the fragment's acac", "equation": "Ru(acac)(CO)₂* + H₂ → RuH(CO)₂* + Hacac", "outcome": "All the structures that it had calculated, on any proposed path, were then linked to their near neighbours. The top that is given is the highest structure on the lowest such chain from the whole molecule to a product of this sort, perhaps at another site. That product lies at about -0.6 eV in r²SCAN+rVV10, but the products that are given are the first search's. Any doubts or notes on a saddle or a path are the first search's. The product has a lower form, which a learned potential found and DFT relaxed, and the way to it wasn't calculated.", "doubts": ["Its top is the highest structure on the lowest way through all that DFT's search calculated, and may be no true saddle.", "Some of these results are doubtful; see the notes after them."], "reference": "Its energies count from another form of the surface, 0.06 eV below the prepared one in r²SCAN+rVV10.", "values": [{"quantity": "barrier, from the bound molecule to the approximate top", "eV": {"r²SCAN+rVV10": 1.04, "HSE06-D3(BJ)": 1.09, "optB88-vdW": 1.06, "rev-vdW-DF2": 1.02}, "agreement": "The slab's 4 methods with dispersion span 0.07 eV, or 7% of r²SCAN+rVV10's value."}, {"quantity": "energy of the approximate top, from the reactants apart", "eV": {"r²SCAN+rVV10": 0.61, "HSE06-D3(BJ)": 0.12, "optB88-vdW": 0.53, "rev-vdW-DF2": 0.49}, "agreement": "The slab's 4 methods with dispersion agree on the sign, and span 0.49 eV, or 80% of r²SCAN+rVV10's value."}, {"quantity": "reaction energy with all the products on the surface, from the reactants apart", "eV": {"r²SCAN+rVV10": -0.71, "HSE06-D3(BJ)": -1.24, "optB88-vdW": -0.7, "rev-vdW-DF2": -0.74}, "agreement": "The slab's 4 methods with dispersion agree on the sign, and span 0.54 eV, or 76% of r²SCAN+rVV10's value."}, {"quantity": "reaction energy with the by-product in the gas, from the reactants apart", "eV": {"r²SCAN+rVV10": 0.36, "HSE06-D3(BJ)": -0.11, "optB88-vdW": 0.35, "rev-vdW-DF2": 0.09}, "agreement": "The slab's 4 methods with dispersion disagree on the sign, and span 0.47 eV, or 131% of r²SCAN+rVV10's value."}, {"quantity": "the same, with the product in its settled form", "eV": {"r²SCAN+rVV10": 0.25, "HSE06-D3(BJ)": -0.25, "optB88-vdW": 0.24, "rev-vdW-DF2": -0.01}, "agreement": "The slab's 4 methods with dispersion disagree on the sign, and span 0.50 eV, or 200% of r²SCAN+rVV10's value."}, {"quantity": "desorption energy of the by-product, which includes the surface's relaxation afterwards, with no barrier searched for", "eV": {"r²SCAN+rVV10": 1.06, "HSE06-D3(BJ)": 1.14, "optB88-vdW": 1.06, "rev-vdW-DF2": 0.82}, "agreement": "The slab's 4 methods with dispersion agree on the sign, and span 0.32 eV, or 30% of r²SCAN+rVV10's value."}], "notes": ["The search met a form of the surface 0.06 eV below the one that it began from, and energies count from the lower. A state that doesn't share that form may be too high by about as much.", "HSE06-D3(BJ)'s values are less sure, since the program warned of the surface after the step (dispersion reference change)."], "states": [{"state": "the approximate top", "lengths_Å": {"H140–O127": 1.23, "Ru120–H139": 1.7, "H139–H140": 1.11, "Ru120–O123": 2.12, "Ru120–O127": 2.33}, "bonded_neighbours_Å": {"Ru120": "H139 1.70, H140 1.82, C135 1.82, C137 1.85, O102 2.03, O123 2.12, O127 2.33", "O123": "C122 1.26, Ru120 2.12", "O127": "H140 1.23, C125 1.33, Ru120 2.33", "H139": "Ru120 1.70", "H140": "O127 1.23, Ru120 1.82"}, "bader_charges_e": {"Ru120": 1.19, "O123": -1.19, "O127": -1.17, "H139": -0.25, "H140": 0.41}, "gap_eV": {"r²SCAN+rVV10": 0.88, "HSE06-D3(BJ)": 1.92}, "dipole_e_Å": 0.43}, {"state": "the path's end", "is": "a minimum", "energy_eV": -0.71, "lengths_Å": {"H140–O123": 1.04, "Ru120–H139": 1.6, "H139–H140": 2.88, "Ru120–O123": 2.23, "Ru120–O127": 2.21}, "bonded_neighbours_Å": {"Ru120": "H139 1.60, C137 1.81, C135 1.86, O102 2.06, O127 2.21, O123 2.23", "O123": "H140 1.04, C122 1.34, Ru120 2.23", "O127": "C125 1.24, Ru120 2.21", "H139": "Ru120 1.60", "H140": "O123 1.04"}, "bader_charges_e": {"Ru120": 1.11, "O123": -1.24, "O127": -1.18, "H139": -0.19, "H140": 0.66}, "gap_eV": {"r²SCAN+rVV10": 1.12, "HSE06-D3(BJ)": 2.23}, "dipole_e_Å": 0.18, "other_bonds_since_the_reactants": "Cu91–Ru120 parted"}, {"state": "the surface after the step", "is": "a minimum", "lengths_Å": {"Ru120–H139": 1.58}, "bonded_neighbours_Å": {"Ru120": "H139 1.58, C137 1.82, C135 1.85, O102 2.00, Cu81 2.83", "H139": "Ru120 1.58, Cu91 1.81"}, "bader_charges_e": {"Ru120": 0.79, "H139": -0.09}, "gap_eV": {"r²SCAN+rVV10": 1.15, "HSE06-D3(BJ)": 2.3}, "band_edges_from_the_vacuum_eV": {"r²SCAN+rVV10": {"highest_filled": -4.65, "lowest_empty": -3.5}, "HSE06-D3(BJ)": {"highest_filled": -5.25, "lowest_empty": -2.95}}, "dipole_e_Å": -0.39, "other_bonds_since_the_reactants": "Cu81–Ru120 and Cu91–H139 formed"}, {"state": "the settled product", "bonded_neighbours_Å": {"Ru120": "H139 1.57, C137 1.81, C135 1.86, O102 2.01, Cu91 2.84, Cu81 2.86", "H139": "Ru120 1.57"}, "bader_charges_e": {"Ru120": 0.78, "H139": -0.08}, "gap_eV": {"r²SCAN+rVV10": 1.15, "HSE06-D3(BJ)": 2.34}, "dipole_e_Å": -0.37}], "vibrations_at_its_top": {"method": "r²SCAN+rVV10, harmonic, with imaginary wavenumbers written as negative", "moving_atoms": "H2O", "zero_point_energy_less_the_reactants_eV": 0.09, "wavenumbers_per_cm": [1859, 1578, 1137, 950, 833, 727, 449, 259, -1043]}, "positions_Å": {"the approximate top": "O102 -0.53 9.03 14.93; Ru120 -0.10 9.45 16.87; C121 -2.56 5.96 17.99; C122 -2.23 7.37 17.59; O123 -1.06 7.59 17.22; C124 -3.30 8.32 17.69; C125 -3.25 9.68 17.56; C126 -4.49 10.51 17.59; O127 -2.15 10.41 17.43; H128 -2.66 5.92 19.08; H129 -1.76 5.28 17.68; H130 -3.51 5.64 17.55; H131 -4.28 7.90 17.88; H132 -4.52 11.13 16.69; H133 -5.39 9.91 17.66; H134 -4.43 11.21 18.44; C135 1.60 8.81 17.06; C137 0.59 11.16 16.70; H139 -0.24 9.71 18.55; H140 -1.22 10.06 18.16", "the surface after the step": "Cu81 2.85 7.47 13.97; Cu91 3.06 10.58 14.01; O102 -0.38 8.94 14.96; Ru120 1.36 8.81 15.96; C135 2.89 8.20 16.80; C137 0.98 9.78 17.46; H139 2.24 10.04 15.53"}, "notes_on_the_results": {"doubts": ["A stretch of that way, between two like minima, has no located saddle, and a higher one may lie there.", "As the surface before the step was relaxed, Cu91–Ru120 formed, so it may differ from its description."]}}], "rates": {"about": "Rates are by transition-state theory, from each named method's energies on r²SCAN+rVV10's structures, with a value for each temperature. The spread is the range of the methods' logarithms. rev-vdW-DF2 and optB88-vdW are close kin, so their agreement shows little. Gases are ideal, with their translation, rigid rotation, symmetry number and spin. Calculated vibrations are r²SCAN+rVV10's harmonic ones, of the whole molecule and of the surface's light atoms that it engages. A small imaginary one counts as real, and any under 50 cm⁻¹ is raised to that. Every site is taken to cover 0.2 nm², to match the calculated one, to ignore its neighbours and to trap each molecule that strikes it while it's empty. Desorption follows from that by detailed balance. “At once” marks a constant over kT/h, about 10¹³ s⁻¹, where this theory fails and no spread is given. A reaction's rate is how fast an unreacted site is converted for good, if that were its only reaction. A product can fall back until its by-product leaves, or until a further step uses it up, which is assumed to take a second. Only the time that a site spends unreacted is counted, so a rate can exceed that step's. The rate includes the wait for a molecule, so it can't exceed the collisions, and methods that all reach that limit may still differ on the barrier. Tunnelling, other conformers and a weakly bound molecule's free gliding are left out, so the spread isn't the whole error. These are single steps on an ideal face, and not rates of growth.", "celsius": [150, 250, 350, 450], "gas_pressure_Pa": 10, "log10_collisions_with_a_site_per_second": [5.3, 5.2, 5.2, 5.1], "the_whole_molecule": {"vibrations": "calculated", "entropy_of_adsorption_J_per_mol_K_at_250_C_and_1_bar": -124, "desorption": {"log10_prefactor_per_second_at_250_C": 15.5, "arrhenius_activation_energy_eV_at_250_C": {"r²SCAN+rVV10": 0.32, "rev-vdW-DF2": 0.42, "optB88-vdW": 0.42, "HSE06-D3(BJ)": 0.85}, "log10_rate_constant_per_second": {"r²SCAN+rVV10": [11.6, 12.4, 12.9, "at once"], "rev-vdW-DF2": [10.5, 11.5, 12.1, 12.6], "optB88-vdW": [10.5, 11.5, 12.1, 12.6], "HSE06-D3(BJ)": [5.3, 7.3, 8.6, 9.5], "spread": [6.3, 5.1, 4.3, null]}}, "log10_share_of_sites_taken_if_it_did_not_react": {"r²SCAN+rVV10": [-6.4, -7.2, -7.7, -8.1], "rev-vdW-DF2": [-5.2, -6.2, -6.9, -7.4], "optB88-vdW": [-5.3, -6.3, -6.9, -7.4], "HSE06-D3(BJ)": [-0.3, -2.1, -3.4, -4.4], "spread": [6.1, 5.1, 4.3, 3.7]}}, "reactions": [{"equation": "Ru(acac)(CO)₂* + H₂ → RuH(CO)₂* + Hacac", "note": "An approximate top stands in for its transition state, so its rate is rough.", "vibrations": "calculated", "over_its_transition_state_from_the_bound_molecule": {"log10_prefactor_per_second_at_250_C": 12.9, "arrhenius_activation_energy_eV_at_250_C": {"r²SCAN+rVV10": 0.98, "rev-vdW-DF2": 0.96, "optB88-vdW": 1.0, "HSE06-D3(BJ)": 1.02}, "log10_rate_constant_per_second": {"r²SCAN+rVV10": [1.2, 3.4, 5.0, 6.1], "rev-vdW-DF2": [1.5, 3.7, 5.2, 6.2], "optB88-vdW": [1.1, 3.3, 4.9, 6.0], "HSE06-D3(BJ)": [0.7, 3.0, 4.6, 5.8], "spread": [0.8, 0.7, 0.6, 0.4]}}, "log10_reverse_rate_constant_per_second": {"r²SCAN+rVV10": [-0.9, 1.9, 3.7, 5.1], "rev-vdW-DF2": [0.2, 2.7, 4.4, 5.7], "optB88-vdW": [0.1, 2.7, 4.4, 5.7], "HSE06-D3(BJ)": [-1.5, 1.4, 3.3, 4.7], "spread": [1.7, 1.3, 1.1, 1.0]}, "desorption_of_its_by_product": {"log10_prefactor_per_second_at_250_C": 19.1, "arrhenius_activation_energy_eV_at_250_C": {"r²SCAN+rVV10": 0.95, "rev-vdW-DF2": 0.71, "optB88-vdW": 0.95, "HSE06-D3(BJ)": 1.03}, "log10_rate_constant_per_second": {"r²SCAN+rVV10": [7.7, 9.9, 11.4, 12.4], "rev-vdW-DF2": [10.6, 12.2, "at once", "at once"], "optB88-vdW": [7.8, 10.0, 11.4, 12.4], "HSE06-D3(BJ)": [6.8, 9.2, 10.7, 11.9], "spread": [3.8, 3.0, null, null]}}, "log10_chance_that_a_colliding_molecule_reacts_before_it_leaves": {"r²SCAN+rVV10": [-10.4, -8.9, -7.9, -7.2], "rev-vdW-DF2": [-9.0, -7.8, -6.9, -6.3], "optB88-vdW": [-9.5, -8.2, -7.3, -6.6], "HSE06-D3(BJ)": [-4.6, -4.2, -3.9, -3.7], "spread": [5.8, 4.7, 4.0, 3.5]}, "log10_rate_per_site_per_second": {"r²SCAN+rVV10": [-5.2, -3.7, -2.7, -2.0], "rev-vdW-DF2": [-3.7, -2.6, -1.8, -1.2], "optB88-vdW": [-4.2, -2.9, -2.1, -1.5], "HSE06-D3(BJ)": [0.4, 1.0, 1.2, 1.4], "spread": [5.6, 4.7, 3.9, 3.4]}}]}, "notes_on_the_results": {"doubts": ["D3's coefficients for Ru switch near these structures, by a step of about 0.14 eV for each such atom, so HSE06-D3(BJ)'s values are less sure."]}, "run_times": ["r²SCAN+rVV10 relaxation, with the learned potential PET-MAD choosing the steps, 7 runs (125 to 140 atoms): 82 to 384 s each on 16 vCPUs (AMD EPYC, Intel Xeon).", "r²SCAN+rVV10 single point, with a search for lower electronic states, 11 runs (125 to 140 atoms): 134 to 710 s each on 16 vCPUs (AMD EPYC, Intel Xeon).", "r²SCAN+rVV10 relaxation of a molecule in the DFT code, with the learned potential PET-MAD choosing the steps, 3 runs (2 to 15 atoms): 13 to 95 s each on 8 vCPUs (AMD EPYC, Intel Xeon).", "r²SCAN+rVV10 single point of a molecule in the DFT code, with a search for lower electronic states, 3 runs (2 to 15 atoms): 18 to 133 s each on 8 vCPUs (AMD EPYC, Intel Xeon).", "search for the step's paths with the learned potential PET-MAD and D3(BJ) (140 atoms): 3,408 s on 16 vCPUs (AMD EPYC).", "first guesses at the step's saddles with the learned potential PET-MAD and D3(BJ) (140 atoms): 416 s on 16 vCPUs (AMD EPYC).", "searches for saddles and their ends with a learned potential, and not DFT, 3 runs (140 atoms): 16 to 371 s each on one shared H100.", "turning groups about their bonds, with no energies: 3 s on 4 vCPUs (Intel Xeon).", "checks of the proposed structures with the learned potential PET-MAD and D3(BJ) (140 atoms): 2,630 s on 8 vCPUs (AMD EPYC).", "r²SCAN+rVV10 search for saddles and their ends in the DFT code, with the learned potential PET-MAD choosing the steps (140 atoms): 5,482 s on 32 vCPUs (AMD EPYC).", "anneals by molecular dynamics, and relaxations with a learned potential, and not DFT (125 atoms): 66 s on one shared H100.", "rev-vdW-DF2 single point, with a search for lower electronic states, 3 runs (125 to 140 atoms): 80 to 127 s each on 16 vCPUs (AMD EPYC, Intel Xeon).", "optB88-vdW single point, with a search for lower electronic states, 3 runs (125 to 140 atoms): 92 to 168 s each on 16 vCPUs (AMD EPYC, Intel Xeon).", "HSE06-D3(BJ) single point, with a search for lower electronic states, 3 runs (125 to 140 atoms): 678 to 1,509 s each on 16 vCPUs (AMD EPYC, Intel Xeon).", "rev-vdW-DF2 single point of a molecule in the DFT code, with a search for lower electronic states, 3 runs (2 to 15 atoms): 10 to 49 s each on 8 vCPUs (AMD EPYC, Intel Xeon).", "optB88-vdW single point of a molecule in the DFT code, with a search for lower electronic states, 3 runs (2 to 15 atoms): 10 to 51 s each on 8 vCPUs (AMD EPYC, Intel Xeon).", "HSE06-D3(BJ) single point of a molecule in the DFT code, with a search for lower electronic states, 3 runs (2 to 15 atoms): 9 to 64 s each on 8 vCPUs (AMD EPYC, Intel Xeon).", "rev-vdW-DF2 single points on 4 structures in the DFT code, with a search for lower electronic states (140 atoms): 587 s on 16 vCPUs (Intel Xeon).", "optB88-vdW single points on 4 structures in the DFT code, with a search for lower electronic states (140 atoms): 958 s on 16 vCPUs (Intel Xeon).", "HSE06-D3(BJ) single points on 4 structures in the DFT code, with a search for lower electronic states (140 atoms): 4,228 s on 16 vCPUs (Intel Xeon).", "r²SCAN+rVV10 force constants by finite differences in the DFT code, 11 runs (125 to 140 atoms): 121 to 3,327 s each on 16 vCPUs (AMD EPYC, Intel Xeon).", "r²SCAN+rVV10 force constants by finite differences in the DFT code, 3 runs (2 to 15 atoms): 25 to 647 s each on 8 vCPUs (AMD EPYC, Intel Xeon).", "ωB97M-V single point of a molecule in the DFT code, with a search for lower electronic states (15 atoms): 116 s on 8 vCPUs (Intel Xeon)."]}